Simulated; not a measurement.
{"formula": "NbCoB", "space_group": "P2_1/m", "property": "relaxed structure and formation energy", "method": {"name": "r²SCAN", "program": "dft", "known_error": "On magnetic metals in our tests, it missed measured formation enthalpies by 0.08 eV per atom and volumes by 2% on average. Its competing phases and elements may have used any of our builds. Put on one zero, their energies agreed within 0.13 meV per atom in nine of ten, but about one magnetic run in fifty ended in another state."}, "notes": ["A learned potential took the relaxation's first steps, and DFT finished it. No distortion of lower symmetry was looked for, except any that an order of spins or orbitals brings, so the crystal may be unstable against one.", "The hull is built from a list of measured and predicted phases of these elements, in the same method. Most of those were relaxed by a learned potential and then loosely by DFT, which in a few left the potential's cell as it was.", "In our tests the cohesive energies of 22 transition metals missed by 0.4 eV per atom on average, and a compound carries its elements' errors in proportion.", "The states at the Fermi level are averaged over about 0.1 eV.", "A label such as Nb1 counts that element's sites, in the structure's order.", "The formation energy is relative to bcc Nb, ferromagnetic fcc Co (lower in r²SCAN than its usual form) and α-rhombohedral B.", "r²SCAN puts the magnetic metals Cr, Fe and Co too low in energy beside many of their compounds, so one that has been made can seem unstable, most of all where that element is among its competing phases. In our tests, the formation energies of CoSb, Co₂P, Zr₂Co, HfCo₂, FeGe, FeSi and Cr₃Si lay about 0.1 to 0.2 eV per atom above measured ones, but those of Pt's alloys with Cr or Fe (CrPt₃, FePt, FePt₃ and Fe₃Pt) lay about as far below.", "r²SCAN can give a metal moments that are too large, or that the real one lacks, and can choose the wrong order."], "caution": "Some of these results are doubtful; see the notes after them.", "values": {"formation_energy_eV_per_atom": -0.537, "energy_above_hull_meV_per_atom": 30, "cohesive_energy_eV_per_atom": 6.32, "band_gap_eV": 0.0, "states_at_fermi_level_per_eV_per_atom": 0.41, "unenhanced_sommerfeld_coefficient_mJ_per_K2_per_mol_of_atoms": 0.97, "density_g_per_cm3": 8.24, "volume_Å3_per_atom": 10.93, "magnetic_order": "antiferromagnetic", "kind_of_order_is_decided_in_this_method": true, "net_moment_μB_per_formula_unit": 0.0, "dimensions_of_bonding": 3, "is_polar": false, "nearest_neighbours_Å": {"Co–B": 2.09, "Nb–B": 2.41}, "neighbours": {"Nb1": "5 B (2 at 2.41, 2 at 2.43 and 1 at 2.46 Å), 5 Co (2 at 2.65, 2 at 2.66 and 1 at 2.80 Å) and 7 Nb at 2.95 to 3.24 Å", "Nb2": "5 B (2 at 2.41, 2 at 2.43 and 1 at 2.50 Å), 6 Co at 2.61 to 2.89 Å and 6 Nb at 2.98 to 3.24 Å", "Nb3": "5 B (2 at 2.42 and 3 at 2.44 Å), 7 Co at 2.59 to 2.69 Å and 3 Nb (1 at 3.09, 1 at 3.10 and 1 at 3.12 Å)", "Co1": "4 B (2 at 2.17, 1 at 2.31 and 1 at 2.37 Å), 1 Co at 2.43 Å and 7 Nb at 2.66 to 2.89 Å [CoB₄ tetrahedron, angles 95 to 118°]", "Co2": "4 B (2 at 2.14, 1 at 2.24 and 1 at 2.25 Å), 3 Co (1 at 2.43 and 2 at 2.45 Å) and 5 Nb (2 at 2.61, 2 at 2.62 and 1 at 2.69 Å) [CoB₄ tetrahedron, angles 98 to 118°]", "Co3": "4 B (2 at 2.09, 1 at 2.26 and 1 at 2.28 Å), 2 Co at 2.50 Å and 6 Nb at 2.59 to 2.80 Å [CoB₄ tetrahedron, angles 99 to 118°]", "B1": "4 Co (2 at 2.09, 1 at 2.28 and 1 at 2.37 Å) and 5 Nb (2 at 2.43, 2 at 2.44 and 1 at 2.46 Å)", "B2": "5 Co (2 at 2.14, 2 at 2.17 and 1 at 2.24 Å) and 4 Nb (2 at 2.41, 1 at 2.44 and 1 at 2.50 Å)", "B3": "3 Co (1 at 2.25, 1 at 2.26 and 1 at 2.31 Å) and 6 Nb (2 at 2.41, 2 at 2.42 and 2 at 2.43 Å)"}, "lowest_mixture_of_other_formulas": [{"formula": "NbB", "space_group": "Cmcm", "share_of_atoms": 0.667, "formation_energy_eV_per_atom": -0.851, "structure_is_from": "the Materials Project"}, {"formula": "Co", "share_of_atoms": 0.333}], "energy_above_that_mixture_meV_per_atom": 30}, "structure": {"cell": {"a": 5.936, "b": 3.245, "c": 10.21, "beta": 90.63}, "sites": [["Nb", "2e", 0.0317, 0.25, 0.1197], ["Nb", "2e", 0.1547, 0.25, 0.4183], ["Nb", "2e", 0.5312, 0.25, 0.21], ["Co", "2e", 0.1406, 0.25, 0.701], ["Co", "2e", 0.501, 0.25, 0.59], ["Co", "2e", 0.6442, 0.25, 0.9605], ["B", "2e", 0.2658, 0.25, 0.9218], ["B", "2e", 0.7338, 0.25, 0.4189], ["B", "2e", 0.7629, 0.25, 0.7512]], "relaxed_in": "r²SCAN", "before_relaxation": {"source": "a calculated one from the Alexandria database", "space_group": "P2_1/m", "cell": {"a": 5.953, "b": 3.267, "c": 10.243, "beta": 90.53}, "sites": [["Nb", "2e", 0.0292, 0.25, 0.1195], ["Nb", "2e", 0.1536, 0.25, 0.4201], ["Nb", "2e", 0.5291, 0.25, 0.2104], ["Co", "2e", 0.1422, 0.25, 0.7003], ["Co", "2e", 0.5013, 0.25, 0.5911], ["Co", "2e", 0.6437, 0.25, 0.9601], ["B", "2e", 0.267, 0.25, 0.9215], ["B", "2e", 0.729, 0.25, 0.4201], ["B", "2e", 0.7676, 0.25, 0.7507]]}}, "notes_on_the_results": {"notes": ["Another structure of this formula, one built by analogy with a form of NbFeB, in space group P-62m, lies 21 meV per atom below the crystal. That structure has a formation energy of −0.558 eV per atom and 11.0 Å³ per atom, and is listed with 9 atoms in its primitive cell. On its own mesh of k-points, that structure's gap is zero in r²SCAN.", "The relaxed crystal is itself among the listed phases, one from Alexandria.", "In its magnetic order, a distortion shifts atoms by up to 0.01 Å, which is averaged out in the structure that is given."]}, "run_times": {"relaxation_and_ground_state": ["The learned potential PET-OMat, first guess at the structure, which DFT may not use (18 atoms): 10 s on 4 vCPUs (AMD EPYC).", "r²SCAN single point, 2 runs (18 atoms, 48 k-points, spin-polarised): 2.6 to 7.1 min each on 4 vCPUs (Intel Xeon).", "r²SCAN relaxation, 2 runs (spin-polarised, 6 steps): 51 s (18 atoms, 192 k-points) and 76 s (36 atoms, 96 k-points) on 16 vCPUs (AMD EPYC).", "r²SCAN relaxation (18 atoms, 192 k-points, spin-polarised, 6 steps): 95 s on 4 vCPUs (AMD EPYC 9R45).", "r²SCAN single point, 19 runs (light settings): from 13 s (18 atoms, 162 k-points) to 7.8 min (36 atoms, 90 k-points, spin-polarised) on 4 vCPUs, summing to 39 min.", "r²SCAN single point, 2 runs (36 atoms, spin-polarised): 4 s (99 k-points, light settings) and 6 s (224 k-points) on one H100 GPU.", "r²SCAN single point, 8 runs (spin-polarised): from 12 s (18 atoms, 192 k-points, light settings) to 93 s (36 atoms, 96 k-points, light settings) on 16 vCPUs, summing to 6.1 min.", "r²SCAN single point with band energies, 2 runs (36 atoms, 224 k-points, spin-polarised): 1.7 min (bands at 159 k-points) and 3.5 min (bands at 160 k-points) on 16 vCPUs (AMD EPYC).", "Together these used 6.9 vCPU-hours and 11 s of an H100."]}}